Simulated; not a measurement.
{"step": "SiH(CH3)3* → SiH(CH3)2* + CH3*", "covered_by": "I*, 6 in the cell, or 5.3 a nm²", "face": "Mo(110)", "about": "Part of a network of reactions for the thermal atomic layer deposition of Mo on itself. The slab was cut from the crystal at rev-vdW-DF2's lattice (a = 3.149 Å), and is 6.7 Å thick, with its lowest 50% of atoms held. In rev-vdW-DF2's tests of this slab with Cl, CO and an adatom, a finer k-mesh than the energies' moved an energy of adsorption by up to 0.03 eV (1.5%), a wider cell (where the site was the same) by 0.02 eV (0.8%), and more held layers by 0.02 eV (0.9%), where the percentages are of those energies' mean size. ", "method": "Plane-wave PAW DFT in our DFT code. rev-vdW-DF2 made the structures and vibrations, from starts that learned potentials proposed, and r²SCAN+rVV10, optB88-vdW and RPBE are single points on those structures. optB88-vdW is close kin to rev-vdW-DF2, so their agreement shows little. RPBE has no dispersion, so it binds large fragments too weakly, to the slab and to each other. A star marks what is adsorbed. Energies are electronic, with no zero-point energy unless they say so. PET-MAD ran with D3 dispersion. The slab is Mo64, with its lowest 32 atoms held, in a cell of 1.12 nm² by 25 Å, with a dipole correction. Its k-mesh is 2×2 shifted for structures and 3×3 for energies, which are extrapolated from a Gaussian smearing of 0.2 eV. Each energy had a search for lower electronic states. rev-vdW-DF2's also tested for a magnet, and the other methods have spin only where it found one. In a bond or a structure the slab's atoms are marked (s) and the layer's (l), and z is from the slab's highest atom under the layer alone. Atoms count as bonded within 1.22 times the sum of their covalent radii plus 0.1 Å, and hollows of different stacking aren't told apart. Wavenumbers are with the slab held still, so by the reduced mass the stretch of a bond to one of its atoms is too low, by up to about half where that atom is much the lighter. The layer is held still too, so the stretch of a heavy atom's bond to one of its light atoms can be several times too low. The layer's copies are spectators, and whatever the equation names is added to them. Every structure has that same count, which stay whole on the slab but are arranged anew, and its energy is taken against the layer alone, as its own search arranged it, which needn't be the lowest way. What is added can squeeze the spectators into the rest of a small cell, which can cost more than on a wide face at this coverage. Only a metal atom that is added, bare or in a complex, may bond to spectators, and not if one of its ligands is their like. Any other bond to one counts as another species, and so as another step. Whether such a layer would form, or last at a process's temperature, isn't tested here. Each reactant and product is at its lowest found, in a cell of its own with the whole layer. But SiH(CH3)3* was sought by landing the free molecule, so a lower form may lie behind a barrier. A path may pass through such a form, and the values still count from the given one.", "the_layer_alone_in_rev-vdW-DF2": {"copies_by_their_bonds": {"I to 3 Mo": 6}}, "search": "The learned potential PET-MAD began 36 scans and 80 guesses with the bonds half made, tried tops in 96 further arrangements of the spectators, and refined the lowest. DFT tried 1 of its lowest paths, and a lower one may exist. Moves between sites, of the spectators too, are taken to be faster than the step.", "known_errors": ["Against 15 barriers of small molecules on Ru, Rh, Ir and NiAl, derived from measurements (three are those of functionals that match molecular beams, one of them RPBE), the mean absolute error was 0.41 eV (46% of the mean size) in rev-vdW-DF2, 0.50 (55%) in r²SCAN+rVV10, 0.35 (39%) in optB88-vdW and 0.16 (18%) in RPBE. On average rev-vdW-DF2 put the 7 from the gas 0.56 eV (77%) too low, the 5 splittings on the surface 0.29 eV (31%) too low and the 3 recombinations 0.28 eV (22%) too high. In rev-vdW-DF2, 29 differences between them of over 0.2 eV (0.87 on average) were 58% off, and 86% had the right sign. So rev-vdW-DF2 missed our pass mark (0.2 eV and 25%, with differences under 50% off and 85% right in sign). RPBE met it. Trends between faces are barely tested. No measured case had a halogen, a precursor or a large ligand, or was on Mo or a silicide.", "That check is of clean faces. Among spectators only two values were checked, water's binding among O on Ru and CO's barrier to burning among O on Rh (with 0.44 of a layer, against the measured 0.5), and the mean absolute error was 0.18 eV (20% of the mean size) in rev-vdW-DF2, 0.33 (37%) in r²SCAN+rVV10, 0.18 (21%) in optB88-vdW and 0.27 (30%) in RPBE. These are too few for a pass.", "A lower arrangement may exist. A fragment that is no step's reactant has seldom had such a start.", "Of 161 random states and tops on covered faces, a search twice as long from another seed found one lower by over 0.1 eV for 29 (18%), by 1.12 eV at most, and only a higher one for 25. It found one for 1 of the 2 that had none.", "In 14 random cases with no spin in the narrower cells, VASP's r²SCAN+rVV10 gave the saddles' heights over their two ends within 0.008 eV of this program's on average (1.0% of their mean size), and 0.04 eV at worst."], "outcome": "On the lowest proposed path DFT couldn't converge this step's saddle, so the barrier is only an estimate, which may be too high or too low. The top is no stationary point: DFT relaxed it with its reacting coordinates held where PET-MAD's path was highest, and with springs on any other bond within the adsorbate that was about to part. ", "top_above_the_reactants_eV": {"clean": {"rev-vdW-DF2": 0.67, "r²SCAN+rVV10": 0.61, "optB88-vdW": 0.88, "RPBE": 1.19}}, "top_above_the_free_molecule_eV": {"clean": {"rev-vdW-DF2": 0.25, "r²SCAN+rVV10": 0.07, "optB88-vdW": 0.39, "RPBE": 1.62}}, "in_rev-vdW-DF2": {"apart": {"SiH(CH3)3*": "it lies clear of the slab"}, "at_the_top": {"bonds_to_the_slab_Å": {"Si5–Mo(s)": [2.65, 2.66], "H6–Mo(s)": [1.81], "C7–Mo(s)": [2.43]}, "own_bonds_Å": {"C1–Si5": 1.9, "Si5–H6": 1.77, "Si5–C7": 2.07, "Si5–C11": 1.9}, "bader_charge_e": -0.51, "bader_charges_e": {"C1": -0.67, "Si5": 1.95, "C7": -0.65, "C11": -0.67}, "work_function_eV": {"the_layer_alone": 4.17, "with_it": 4.09}, "wavenumbers_cm-1": "42 111 141 177 187 213 248 276 305 327 348 382 411 448 557 646 650 690 741 760 793 815 872 1159 1214 1228 1349 1368 1403 1412 1415 1424 1551 2741 2935 2938 2963 3007 3011 3042 3059 3063", "to_the_nearest_spectators_Å": ["H2–I(l) 2.78", "H2–I(l) 2.78", "H14–I(l) 2.80"]}}, "notes": ["In RPBE the reactant lies above the free molecule at this structure, so barriers and rates from that state mean little there."], "doubts": ["Some of these results are doubtful; see the notes after them."], "notes_on_the_results": {"doubts": ["In rev-vdW-DF2 2 of 5 starts of SiH(CH3)3* on the clean face didn't stay as they were. The lowest of those became Si(CH3)3* + H*, 1.54 eV below the given state, which may be short-lived.", "On PET-MAD 35 of 112 starts of SiH(CH3)3* on the clean face broke up, so it may split as it lands. Its state is only the lowest that stayed whole."]}, "run_times": ["a search for a fragment's layers with the learned potential PET-MAD (74 atoms): 528 s on 16 vCPUs (AMD EPYC).", "anneals by molecular dynamics, and relaxations with a learned potential, and not DFT (70 atoms): 91 s on one shared H100.", "relaxations with a learned potential, and not DFT (70 atoms): 1 s on one shared H100.", "rev-vdW-DF2 relaxation of a slab in our DFT code, 5 runs (70 atoms): 46 to 79 s each on 16 vCPUs (AMD EPYC).", "rev-vdW-DF2 single point on a slab in our DFT code, with a search for lower electronic states, 4 runs (70 to 84 atoms): 30 to 731 s each on 16 vCPUs (AMD EPYC, Intel Xeon).", "a search for a fragment's poses with the learned potential PET-MAD (78 atoms): 502 s on 16 vCPUs (Intel Xeon).", "a search for a step's saddles with the learned potential PET-MAD, 2 runs (78 to 84 atoms): 1,346 to 3,566 s each on 16 vCPUs (AMD EPYC, Intel Xeon).", "a search for a fragment's poses among spectators with the learned potential PET-MAD (84 atoms): 265 s on 16 vCPUs (AMD EPYC).", "rev-vdW-DF2 search for a saddle and its ends in our DFT code, with the learned potential PET-MAD choosing the steps (84 atoms): 18,481 s on 16 vCPUs (Intel Xeon).", "r²SCAN+rVV10 single point on a slab in our DFT code, with a search for lower electronic states, 2 runs (70 to 84 atoms): 316 to 431 s each on 16 vCPUs (AMD EPYC, Intel Xeon).", "optB88-vdW single point on a slab in our DFT code, with a search for lower electronic states, 2 runs (70 to 84 atoms): 70 to 159 s each on 16 vCPUs (AMD EPYC, Intel Xeon).", "RPBE single point on a slab in our DFT code, with a search for lower electronic states, 2 runs (70 to 84 atoms): 53 to 58 s each on 16 vCPUs (AMD EPYC).", "rev-vdW-DF2 force constants of an adsorbate by finite differences in our DFT code, 3 runs (84 atoms): 379 to 689 s each on 16 vCPUs (AMD EPYC, Intel Xeon)."]}